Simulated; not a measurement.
{"formula": "CaZr4O9", "space_group": "C2/m", "property": "lattice thermal conductivity", "of": {"temperature_K": 300}, "method": {"name": "harmonic phonons by finite displacements in r²SCAN", "program": "Our DFT code for the forces and phonopy 4.13 for the interpolation, with our own scripts for the force constants and sums", "known_error": "In our tests of r²SCAN, 11 of 136 crystals with a measured structure had an imaginary mode, and in 7 crystals whose lowest mode was at 20i to 73i cm⁻¹, VASP's lay within 9 cm⁻¹ of it."}, "notes": ["The remaining notes are on the crystal's structure and ground state.", "The gap in r²SCAN is typically 20 to 30% too narrow, by our tests."], "caution": "Some of these results are doubtful; see the notes after them.", "structure": {"cell": {"a": 32.681, "b": 3.473, "c": 6.134, "beta": 92.28}, "sites": [["Ca", "2a", 0, 0, 0], ["Ca", "2d", 0, 0.5, 0.5], ["Zr", "4i", 0.0873, 0, 0.6688], ["Zr", "4i", 0.1919, 0, 0.3962], ["Zr", "4i", 0.2934, 0, 0.1161], ["Zr", "4i", 0.3951, 0, 0.8257], ["O", "4i", 0.0263, 0, 0.6928], ["O", "4i", 0.0727, 0, 0.0606], ["O", "4i", 0.1286, 0, 0.3949], ["O", "4i", 0.182, 0, 0.7578], ["O", "4i", 0.2301, 0, 0.1196], ["O", "4i", 0.2842, 0, 0.4764], ["O", "4i", 0.3314, 0, 0.8397], ["O", "4i", 0.39, 0, 0.1828], ["O", "4i", 0.4318, 0, 0.5612]], "relaxed_in": "r²SCAN", "starting_structure": "a calculated one from the Alexandria database"}, "values": {"conductivity_W_per_m_K": null}, "ground_state": {"method": "r²SCAN", "program": "our DFT code", "energy_above_hull_meV_per_atom": 102, "magnetic_order": "none"}, "notes_on_the_results": {"notes": ["No conductivity was calculated, since the Boltzmann equation needs every phonon to be real.", "There are imaginary modes at 4 of the 6 wavevectors that were calculated. The lowest calculated mode is 113i cm⁻¹ at Γ. It has 91% of its kinetic energy on Ca, and moves the atoms mostly along b. Ca moves furthest. So the crystal would distort at 0 K, unless zero-point motion prevents it. Heat can make such a structure stable, which harmonic phonons can't show.", "The remaining notes are on the crystal's structure and ground state.", "Another structure of this formula, one from the Materials Project in space group C2/c, lies 98 meV per atom below the crystal."]}, "run_times": {"this_property": ["Our DFT code, r²SCAN single point, 234 runs: from 18 s (28 atoms, 120 k-points) to 77 s (56 atoms, 60 k-points) on 16 vCPUs, summing to 2.9 h.", "Our DFT code, r²SCAN DFPT permittivity and Born charges with their ground state (28 atoms, 64 k-points, further k-points of its own for the field's response): 30 s on 16 vCPUs (AMD EPYC).", "phonopy, phonon spectrum and thermal properties from given force constants (28 atoms): 14 s on 4 vCPUs (AMD EPYC).", "phonopy, phonon density of states from given force constants (28 atoms): 6 s on 4 vCPUs (AMD EPYC).", "Together these used 47 vCPU-hours."]}}